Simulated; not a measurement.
{"formula": "Sc5InGa4", "space_group": "P4/mmm", "property": "Bader charges", "method": {"name": "r²SCAN, with Bader's analysis of the density", "program": "our DFT code", "known_error": "In our tests on over 100 crystals, our DFT code's and VASP's mean charges of an element differed by 0.01 e in the median, and by about 0.3 e at most, in perchlorates, where our DFT code's match a calculation with all the electrons."}, "notes": ["A Bader charge is not an oxidation state: in a salt it's usually smaller, and in an alloy it also counts how the atoms share the space.", "Our own script averages the atoms' charges, and gives any maximum of the density on a bond between two like atoms of a non-metal or metalloid to those atoms.", "Electrons between the atoms, as in an electride, count as an atom's unless the density has a maximum there."], "caution": "The crystal's structure or ground state is in some doubt; see the notes after the results.", "structure": {"cell": {"a": 3.328, "c": 17.512}, "sites": [["Sc", "1a", 0, 0, 0], ["Sc", "2g", 0, 0, 0.1918], ["Sc", "2g", 0, 0, 0.386], ["In", "1d", 0.5, 0.5, 0.5], ["Ga", "2h", 0.5, 0.5, 0.0957], ["Ga", "2h", 0.5, 0.5, 0.2892]], "relaxed_in": "r²SCAN", "starting_structure": "a calculated one from the Alexandria database"}, "values": {"mean_charges_e": {"Sc": 1.35, "In": -1.19, "Ga": -1.39}, "mean_basin_volumes_Å3": {"Sc": 12.6, "In": 29.8, "Ga": 25.3}}, "ground_state": {"method": "r²SCAN", "program": "our DFT code", "energy_above_hull_meV_per_atom": 53, "magnetic_order": "antiferromagnetic"}, "notes_on_the_results": {"notes": ["The remaining notes are on the crystal's structure and ground state.", "Only some starts reach its moments, and DFT often gives such a metal moments that the real one lacks, so this one's may not be real."]}, "run_times": {"this_property": ["Our DFT code, r²SCAN single point with Bader charges (10 atoms, 484 k-points, spin-polarised): 34 s on 16 vCPUs (AMD EPYC)."]}}